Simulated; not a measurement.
{"subject": "Segregation of W in place of Ni to the coincidence interface of NiAl(110) with two sheets of graphene", "series": ["Guests in place of Ni at the coincidence interface of NiAl(110) with two sheets of graphene, in which the guest changes", "W in place of Ni at the interfaces of NiAl (CsCl type), in which the other material or the faces that meet changes"], "method": "Plane-wave PAW r²SCAN+rVV10, at a cutoff of 480 eV, with no spin–orbit coupling, zero-point energy or entropy. The periodic cell has 188 sites and one guest for every 1.04 nm² of the interface, 8.6 Å from its images. Its size is fixed, and its second interface, whose atoms are held, is 13.7 Å away across the NiAl. The learned potential PET-MAD proposed forms at the interface from 84 starts. r²SCAN+rVV10 relaxed 11 of those forms, mostly the likeliest to be lowest. The perfect crystal, in a cell of 128 sites, was searched likewise. Throughout, the perfect crystal included, the guest replaces one Ni atom. It may prefer another sort of site, which isn't compared here. A guest beside a vacancy wasn't tried, and a large one may lie lower there. Nor was it tried on the sites of the C or inside that, where it may lie lower. Relaxations ran to 0.015 eV/Å, looser than the program's default, on 5 k-points with a Gaussian smearing of 0.25 eV. Each energy is a single point on 29 k-points, at a smearing of 0.15 eV, with a search for lower electronic states, extrapolated to no smearing. In those the program solves a few k-points and interpolates to the rest, which isn't its default, and the search's trials take a coarser mesh. The other cells' meshes are about as dense. The other methods are such single points on r²SCAN+rVV10's lowest structures, scaled to their own volume of NiAl: rev-vdW-DF2 (390 eV, lengths × 1.0083) and RPBE+D4 (390 eV, lengths × 0.9979). Neighbours are an element's atoms up to 1.25 times as far as its nearest. A segregation energy is a form's energy less that of the guest's lowest form in the perfect crystal, so a negative one means that the interface binds it. The perfect crystal's lowest form was also relaxed in r²SCAN in a cell of 432 sites. That changes its lowest energy by -0.12 eV in r²SCAN, and the segregation energies count from there. r²SCAN+rVV10, rev-vdW-DF2 and RPBE+D4 take r²SCAN's change. Whether the guest would dissolve or precipitate isn't tested.", "known_errors": "In our tests on 6 cases at interfaces, twice the area moved the lowest segregation energy by 0.04 eV on average (8% of the mean size, and at most 0.11 eV), and the change in the work of separation by 0.07 eV on average (8% of the mean size, and at most 0.18 eV). Harder searches on other potentials found a form over 0.05 eV lower, in the bulk or at the interface, in none of 20 random cases, and on the faces in 4 of 20. None of those tests had a compound wire or SiO2. ", "lab_check": "Too few measurements could be compared to pass or fail our segregation energies at interfaces. Against the only one, a loosely measured enthalpy at Al's interface with Al₂O₃, r²SCAN bound the guest too weakly, by 57% of the measured size.", "clean_interface": {"method": "r²SCAN+rVV10", "surface_cells_of_wire_and_partner": [9, 20], "angle_between_their_shortest_lattice_vectors_deg": 30.0, "wire_strain_percent": 0, "partner_principal_strains_percent": [0.8, -1.2], "wire_thickness_A": 13.7, "partner_thickness_A": 7.0, "wire_atoms_in_a_full_layer": 18, "wire_atoms_added_at_the_interface": 0, "wires_outer_layers": [{"atoms": 18, "spacing_from_the_partners_first_layer_A": 3.64}], "pairs_across_the_interface": {"Al-C": {"shortest_A": 3.58}, "Ni-C": {"shortest_A": 3.73}}, "work_of_separation_J_m2": 0.39, "work_of_parting_one_layer_within_the_wire_J_m2": 4.08, "found_by": "learned potentials' searches over translations and the number of the wire's formula units, with the lowest forms relaxed in r²SCAN+rVV10. The orientation and termination were chosen, and the interface was kept sharp."}, "in_the_perfect_crystal": [{"form": "in place of Ni", "r²SCAN+rVV10": {"site_without_the_guest": {"neighbours": "8 Al at a mean 2.47 Å and 6 Ni at a mean 2.86 Å", "Voronoi_volume_A3": 11.7}, "guest_to_neighbours_A": {"Al": [2.55, 2.55, 2.55, 2.55, 2.55, 2.55, 2.55, 2.55], "Ni": [2.88, 2.88, 2.89, 2.89, 2.89, 2.89]}, "guest_Voronoi_volume_A3": 12.6, "largest_move_of_the_host_A": 0.08, "guest_Bader_charge_e": -3.29}}], "at_the_interface": [{"form": "in place of Ni, 1.9 Å from the plane", "such_places_per_nm2": 1.92, "r²SCAN+rVV10": {"site_without_the_guest": {"neighbours": "6 Al at a mean 2.45 Å and 4 Ni at a mean 2.83 Å", "Voronoi_volume_A3": 15.5}, "guest_to_neighbours_A": {"Al": [2.58, 2.58, 2.58, 2.59, 2.6, 2.61], "Ni": [2.86, 2.87, 2.96, 2.96], "C": [3.52, 3.56, 3.81, 3.89, 4.05, 4.09, 4.11, 4.16]}, "guest_Voronoi_volume_A3": 17.1, "largest_move_of_the_host_A": 0.13, "guest_Bader_charge_e": -2.25, "segregation_energy_eV": -0.14}}, {"form": "in place of Ni, 1.9 Å from the plane (the roomiest site)", "such_places_per_nm2": 1.92, "r²SCAN+rVV10": {"site_without_the_guest": {"neighbours": "6 Al at a mean 2.45 Å and 4 Ni at a mean 2.83 Å", "Voronoi_volume_A3": 15.5}, "guest_to_neighbours_A": {"Al": [2.58, 2.58, 2.58, 2.59, 2.6, 2.61], "Ni": [2.86, 2.87, 2.96, 2.96], "C": [3.55, 3.55, 3.82, 3.84, 4.08, 4.09, 4.1, 4.11]}, "guest_Voronoi_volume_A3": 17.1, "largest_move_of_the_host_A": 0.13, "guest_Bader_charge_e": -2.25, "segregation_energy_eV": -0.14}}, {"form": "in place of Ni, 1.9 Å from the plane", "such_places_per_nm2": 0.96, "r²SCAN+rVV10": {"site_without_the_guest": {"neighbours": "6 Al at a mean 2.45 Å and 4 Ni at a mean 2.83 Å", "Voronoi_volume_A3": 15.5}, "guest_to_neighbours_A": {"Al": [2.58, 2.58, 2.58, 2.58, 2.6, 2.61], "Ni": [2.86, 2.87, 2.96, 2.96], "C": [3.43, 3.7, 3.71, 3.8, 4.18, 4.19, 4.23, 4.24]}, "guest_Voronoi_volume_A3": 17.0, "largest_move_of_the_host_A": 0.12, "guest_Bader_charge_e": -2.25, "segregation_energy_eV": -0.14}}, {"form": "in place of Ni, 1.9 Å from the plane", "such_places_per_nm2": 0.96, "r²SCAN+rVV10": {"site_without_the_guest": {"neighbours": "6 Al at a mean 2.45 Å and 4 Ni at a mean 2.83 Å", "Voronoi_volume_A3": 15.5}, "guest_to_neighbours_A": {"Al": [2.59, 2.59, 2.59, 2.59, 2.6, 2.6], "Ni": [2.86, 2.86, 2.95, 2.95]}, "guest_Voronoi_volume_A3": 17.1, "largest_move_of_the_host_A": 0.12, "guest_Bader_charge_e": -2.24, "segregation_energy_eV": -0.13}}, {"form": "in place of Ni, 1.9 Å from the plane", "such_places_per_nm2": 0.96, "r²SCAN+rVV10": {"site_without_the_guest": {"neighbours": "6 Al at a mean 2.45 Å and 4 Ni at a mean 2.83 Å", "Voronoi_volume_A3": 15.4}, "guest_to_neighbours_A": {"Al": [2.58, 2.58, 2.58, 2.58, 2.6, 2.61], "Ni": [2.86, 2.87, 2.96, 2.96], "C": [3.43, 3.72, 3.73, 3.75, 4.23, 4.23, 4.24, 4.24, 4.27, 4.28]}, "guest_Voronoi_volume_A3": 17.0, "largest_move_of_the_host_A": 0.16, "guest_Bader_charge_e": -2.26, "segregation_energy_eV": -0.13}}, {"form": "in place of Ni, 3.9 Å from the plane (the tightest site)", "such_places_per_nm2": 1.92, "r²SCAN+rVV10": {"site_without_the_guest": {"neighbours": "8 Al at a mean 2.50 Å and 6 Ni at a mean 2.83 Å", "Voronoi_volume_A3": 11.8}, "guest_to_neighbours_A": {"Al": [2.56, 2.56, 2.56, 2.56, 2.59, 2.59, 2.62, 2.63], "Ni": [2.74, 2.75, 2.9, 2.9, 2.94, 2.94]}, "guest_Voronoi_volume_A3": 12.8, "largest_move_of_the_host_A": 0.18, "guest_Bader_charge_e": -2.78, "segregation_energy_eV": 0.13}}], "lowest_form": {"segregation_energy_eV": {"r²SCAN+rVV10": -0.14, "rev-vdW-DF2": -0.04, "RPBE+D4": -0.14}, "agreement": "In r²SCAN+rVV10 and RPBE+D4 the interface binds the guest. In rev-vdW-DF2 the value is within 0.05 eV of zero. They span 0.10 eV, or 71% of the largest."}, "cohesion": {"method": "The cell is parted between its two materials by 13 Å of vacuum, with a dipole correction, and relaxed. The change in the work of separation is the guest's energy on the faces less that in its lowest form at the interface (Rice and Wang's measure), so a positive one strengthens it and a negative one embrittles it. This is ideal brittle parting, with no plasticity, and it matters only as far as the guest gathers there. r²SCAN+rVV10 relaxed 2 of the potential's forms on the faces. The two materials stay joined at the cell's second interface.", "lab_check": "This sort missed its lab check, of the sign of a guest's effect on adhesion. With the guest in the lowest form that counted on either face, r²SCAN (in some cases r²SCAN+rVV10) had the right sign in 12 of 13 cases where it lowers a measured adhesion, and in 6 of 11 where it raises one (3 of 11 before we found values on oxides' faces unsound, and stopped counting them). With the guest kept on the wire's face those were 9 of 13 and 9 of 11. Most of the measurements are loose, and a bare face can be far more reactive than a real one.", "with_the_guest_on_the_face_of_the_wire": {"form": "in place of Ni, in the outermost plane of the face of NiAl", "r²SCAN+rVV10": {"site_without_the_guest": {"neighbours": "6 Al at a mean 2.45 Å and 4 Ni at a mean 2.83 Å"}, "guest_to_neighbours_A": {"Al": [2.58, 2.58, 2.59, 2.59, 2.59, 2.59], "Ni": [2.84, 2.85, 2.94, 2.94]}, "largest_move_of_the_host_A": 0.14, "guest_Bader_charge_e": -2.3, "change_in_work_function_eV": -0.05, "segregation_energy_eV": -0.08}, "change_in_work_of_separation_eV_per_guest": {"r²SCAN+rVV10": 0.06, "rev-vdW-DF2": 0.05, "RPBE+D4": 0.17}, "at_this_coverage": {"r²SCAN+rVV10": {"J_m2": 0.01, "percent_of_the_clean_work": 2.4}}, "agreement": "In r²SCAN+rVV10 and RPBE+D4 it raises the work of this parting, which may not be the easiest. In rev-vdW-DF2 the value is within 0.05 eV of zero. They span 0.12 eV, or 71% of the largest."}, "with_the_guest_on_the_face_of_the_other_material": "No form there counted, so there's no value, though that parting may be the easier one."}, "structure": {"about": "The lowest form at the interface, relaxed in r²SCAN+rVV10, in Å, from the guest outwards. The interface is normal to z.", "cell": [[8.573, 0.0, 0.0], [0.0, 12.123, 0.0], [-4.121, 0.0, 20.717]], "atoms": "W 0.00 0.00 0.00; Al 1.49 2.11 -0.03; Al -1.49 -2.11 -0.04; Al 1.49 -2.11 -0.04; Al -1.49 2.11 -0.04; Al 1.43 0.00 -2.18; Al -1.43 0.00 -2.18; Ni 2.85 0.00 -0.22; Ni -2.86 0.00 -0.22; Ni 0.00 -2.02 -2.16; Ni 0.00 2.02 -2.16; C 0.63 -0.36 3.45; C -0.09 0.86 3.45; C -0.09 -1.57 3.47; C -1.51 0.86 3.48; C 2.06 -0.35 3.47; Ni -0.01 -4.08 -0.27; C 0.63 2.07 3.46; Ni 0.00 4.08 -0.27; C -1.51 -1.57 3.48; Ni 2.87 -2.03 -2.20; Ni 2.86 2.03 -2.20; Ni -2.87 -2.03 -2.20; Ni -2.87 2.03 -2.20; C -2.23 -0.35 3.49; Ni 0.00 0.00 -4.22; C 0.63 -2.78 3.47; C 2.78 0.86 3.47; C 2.06 2.07 3.47; C -2.23 2.07 3.48; C 2.78 -1.57 3.47; Al 4.28 -2.02 -0.09; Al 4.28 2.02 -0.09; C -0.09 3.28 3.47; Al 4.28 0.00 -2.15; Al 1.43 -4.04 -2.18; Al -1.43 -4.04 -2.19; Al 1.43 4.05 -2.19; Al -1.43 4.05 -2.18; Al 1.42 -2.01 -4.20; Al -1.43 -2.01 -4.20; Al 1.42 2.02 -4.20; Al -1.43 2.02 -4.20; C 2.06 -2.78 3.47; C -2.23 -2.78 3.48; Ni 2.89 4.07 -0.29; Ni 2.89 -4.06 -0.29; Ni -2.89 -4.06 -0.29; Ni -2.90 4.07 -0.29; C -1.51 3.28 3.47; Ni 2.85 0.00 -4.17; Ni -2.86 0.00 -4.17; C -3.65 -0.35 3.49; C -0.09 -3.99 3.47; C -3.65 2.07 3.48; C -1.51 -3.99 3.48; C 2.78 3.28 3.48; C -4.37 0.86 3.48; C 0.63 4.50 3.47; C -3.65 -2.78 3.48; C -4.37 -1.57 3.48; Ni 0.00 -4.02 -4.19; Ni 0.00 4.03 -4.19; C 2.78 -3.99 3.47; C 2.06 4.50 3.48; C -2.23 4.49 3.47; Al 1.44 -6.06 -0.10; Al -1.44 -6.06 -0.10; C 0.63 -5.20 3.47; Al 4.28 -4.05 -2.21; Al 4.28 4.05 -2.21; Al 4.28 -2.02 -4.21; Al 4.28 2.02 -4.21; Al 1.43 0.01 -6.22; Al -1.44 0.01 -6.22; Ni 0.00 -6.06 -2.21; C -4.37 3.28 3.48; Ni 2.85 -4.04 -4.21; Ni -2.86 -4.04 -4.21; Ni 2.85 4.05 -4.21; Ni -2.86 4.05 -4.21; Ni 0.00 -2.01 -6.24; Ni 0.00 2.02 -6.24; C 2.06 -5.20 3.47; C -2.23 -5.20 3.47; C -0.09 5.71 3.47; C -3.65 4.49 3.48; C -1.51 5.71 3.47; C 0.65 -0.40 6.81; C -4.37 -3.99 3.48; C -0.78 -0.40 6.81; C 1.37 0.82 6.81; C -1.49 0.82 6.81; Ni 2.86 -6.06 -2.22; Ni -2.86 -6.06 -2.22; C 1.37 -1.61 6.81; C 0.65 2.03 6.81; C -0.77 2.03 6.81; Ni 2.85 -2.02 -6.24; Ni 2.85 2.03 -6.24; Ni -2.86 -2.02 -6.24; C -1.49 -1.61 6.81; Ni -2.86 2.03 -6.24; C 2.78 5.71 3.47; C -3.65 -5.20 3.48; C 0.65 -2.82 6.81; C 2.79 0.82 6.81; C -0.77 -2.82 6.81; Al 4.28 -6.06 -0.07; C -2.92 0.82 6.81; Al 1.42 -6.06 -4.22; Al -1.43 -6.06 -4.22; C 2.79 -1.61 6.81; Al 4.28 0.01 -6.22; Al 1.42 -4.03 -6.23; Al -1.43 -4.03 -6.23; Al 1.42 4.04 -6.23; Al -1.43 4.04 -6.23; C -2.92 -1.61 6.81; C 1.37 3.24 6.81; C -1.49 3.24 6.81; C -3.64 -0.40 6.81; C -3.64 2.03 6.81; C -4.37 5.71 3.47; C 1.37 -4.03 6.81; C 2.79 3.24 6.81; C -1.49 -4.03 6.81; C -2.92 3.24 6.81; C 0.65 4.45 6.81; C -0.78 4.45 6.81; C -3.64 -2.82 6.81; Ni 0.00 0.01 -8.23; C 2.79 -4.03 6.81; C -2.92 -4.03 6.81; C -5.06 -0.40 6.81; Al 4.28 -6.06 -4.23; Al 4.28 -4.04 -6.23; Al 4.28 4.05 -6.23; C 0.65 -5.25 6.81; Al 1.43 -2.01 -8.26; Al -1.43 -2.01 -8.26; Al 1.43 2.03 -8.26; Al -1.43 2.03 -8.26; C -0.77 -5.25 6.81; Ni 0.00 -6.06 -6.25; Ni 2.86 0.01 -8.24; C -5.06 2.03 6.81; C -3.64 4.45 6.81; C -5.06 -2.82 6.81; C 1.37 5.67 6.81; C -1.49 5.67 6.81; Ni 2.85 -6.06 -6.25; Ni -2.86 -6.06 -6.25; Ni 0.00 -4.03 -8.24; Ni 0.00 4.04 -8.24; C 2.79 5.67 6.81; C -2.92 5.67 6.81; C -3.64 -5.25 6.81; Al 4.28 -2.01 -8.26; Al 4.28 2.03 -8.25; C -5.06 4.45 6.81; Ni 2.85 -4.03 -8.24; Ni 2.85 4.05 -8.24; C -5.06 -5.25 6.81; Ni 5.71 0.01 -8.24; Al 1.42 -6.06 -8.26; Al -1.43 -6.05 -8.26; Ni 0.00 -2.01 -10.17; Ni -0.01 2.03 -10.17; Al 1.42 0.01 -10.35; Al -1.43 0.01 -10.35; Ni 2.85 -2.01 -10.17; Ni 2.86 2.03 -10.17; Ni 5.71 -4.03 -8.24; Ni 5.71 4.05 -8.24; Al 4.28 -6.05 -8.26; Al 1.43 -4.03 -10.35; Al 4.28 0.01 -10.35; Al -1.43 -4.03 -10.35; Al 1.42 4.05 -10.35; Al -1.43 4.05 -10.35; Ni 0.00 -6.05 -10.17; Ni 5.71 2.03 -10.17; Ni 5.71 -2.01 -10.17; Al 4.28 -4.03 -10.35; Al 4.28 4.05 -10.35; Ni 2.85 -6.05 -10.17; Ni 5.71 -6.05 -10.17"}, "run_times": ["r²SCAN+rVV10 stresses of the perfect crystal, for its lattice, in the DFT code (2 atoms): 11 s on 16 vCPUs (AMD EPYC).", "relaxations with the learned potential PET-MAD, which propose the guest's sites, 3 runs (128 to 188 atoms): 65 to 1,016 s each on 16 vCPUs (AMD EPYC, Intel Xeon).", "r²SCAN+rVV10 relaxation, 20 runs (128 to 188 atoms): 180 to 2,010 s each on 8 vCPUs (AMD EPYC, AMD EPYC 9755, Intel Xeon 6975P-C, Intel Xeon Platinum 8259CL).", "r²SCAN+rVV10 single point, with a search for lower electronic states, in the DFT code, 3 runs (128 to 188 atoms): 189 to 492 s each on 16 vCPUs (AMD EPYC, Intel Xeon 6975P-C).", "rev-vdW-DF2 stresses of the perfect crystal, for its lattice, in the DFT code (2 atoms): 11 s on 16 vCPUs (AMD EPYC).", "rev-vdW-DF2 single point, with a search for lower electronic states, in the DFT code, 2 runs (128 atoms): 88 to 89 s each on 16 vCPUs (AMD EPYC).", "RPBE+D4 stresses of the perfect crystal, for its lattice, in the DFT code (2 atoms): 8 s on 16 vCPUs (AMD EPYC).", "RPBE+D4 single point, with a search for lower electronic states, in the DFT code, 2 runs (128 atoms): 98 to 136 s each on 16 vCPUs (AMD EPYC).", "r²SCAN+rVV10 single point, with a search for lower electronic states, in the DFT code, 7 runs (188 atoms): 43 to 81 s each on one H100.", "rev-vdW-DF2 single point, with a search for lower electronic states, in the DFT code, 2 runs (188 atoms): 30 to 36 s each on one H100.", "rev-vdW-DF2 single point, with a search for lower electronic states, in the DFT code, 2 runs (188 atoms): 20 to 24 s each on one H200.", "RPBE+D4 single point, with a search for lower electronic states, in the DFT code, 2 runs (188 atoms): 28 to 34 s each on one H100.", "RPBE+D4 single point, with a search for lower electronic states, in the DFT code, 2 runs (188 atoms): 18 to 23 s each on one H200.", "r²SCAN+rVV10 single point, with a search for lower electronic states, in the DFT code (188 atoms): 57 s on one H200.", "r²SCAN relaxation (128 atoms): 71 s on 8 vCPUs (AMD EPYC).", "r²SCAN single point, with a search for lower electronic states, in the DFT code (128 atoms): 32 s on one H200.", "r²SCAN single point, with a search for lower electronic states, in the DFT code, 3 runs (128 to 432 atoms): 38 to 159 s each on one H100.", "r²SCAN relaxation (432 atoms): 21 s on one H100."]}